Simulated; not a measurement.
{"formula": "Y3Ge5", "space_group": "Fdd2", "property": "lattice thermal conductivity", "of": {"temperature_K": 300}, "method": {"name": "the phonons' Boltzmann equation with three-phonon, four-phonon and isotope scattering but none by electrons, and wave-like tunnelling between branches, on forces from r²SCAN", "program": "The DFT code, phono3py 4.13 and FourPhonon 1.3, with our own scripts for the force constants", "known_error": "In our test on six metals, against the lattice's part in published calculations that have the electrons' scattering, three came within 15% and three were about 2 to 4 times too high, and four carbides and nitrides that we checked for their high values were 4 to 9 times too high."}, "notes": ["The conductivity is a mean over directions, for the perfect lattice as it is at 0 K, whether or not that survives to this temperature.", "The force constants were fitted to the forces in 86 randomly displaced supercells, without the long-range forces of Born charges, which need a gap.", "In r²SCAN the crystal has no gap, or one of under 0.1 eV. Heat that electrons carry, which is most of a good metal's, is left out, and so is their scattering of phonons. In our test, InAs, InSb and black phosphorus, whose calculated gaps are under 0.1 eV, came within 13% of their measured conductivities. Cu, TiC and θ-TaN came within 15% of the lattice's part in published calculations that have that scattering, but W was 4 times as high. Al was about 2 to 3.5 times as high as published even without it. TiN, HfN, TaC and NbC, which were checked for their high values, were 4 to 9 times as high as published lattice parts.", "The strongest bonds set the cubic forces' share, which says little of a loosely held atom.", "The carriers' medians are weighted by the heat that each mode carries, and that of the free path needn't be the product of the other two. These medians follow whichever modes still carry the heat, so more scattering can raise them.", "Branches are counted from the lowest at each wavevector.", "The phonons' mesh has 540 wavevectors, and a listed mode's share of the heat is that of all its equivalent wavevectors together. The modes nearest Γ also stand for the longer waves that the mesh misses, so their shares, and those of the lowest frequencies, depend on the mesh.", "Tunnelling between branches is in the conductivity, and is left out of the shares of the heat and of the medians. Tunnelling isn't calculated again for any figure in grains, with one isotope or without four-phonon scattering.", "The grains' walls are taken to scatter every phonon.", "The heat capacity and the diffusivity too are the vibrations' alone.", "The supercells' electrons are smeared by 0.2 eV, which weakens any anomaly that comes from the Fermi surface.", "Wavevectors q are in the reciprocal axes of the conventional cell."], "caution": "The crystal's structure or ground state is in some doubt; see the notes after the results.", "values": {"conductivity_W_per_m_K": 1.3, "conductivity_by_axis_W_per_m_K": {"a": 1.6, "b": 1.2, "c": 1.2}, "isotopically_pure_conductivity_W_per_m_K": 1.3, "conductivity_in_100_nm_grains_W_per_m_K": 1.1, "lattice_thermal_diffusivity_mm2_per_s": 0.72, "isochoric_heat_capacity_MJ_per_m3_K": 1.85, "heat_carriers": {"median_free_path_nm": 12, "median_speed_km_per_s": 2.4, "median_lifetime_ps": 4.7, "percent_of_heat_capacity_that_carries_half_the_heat": 0.67}, "frequency_below_which_heat_is_carried_cm-1": {"50%": 41, "90%": 138}, "percent_of_heat_by_frequency_cm-1": {"0 to 20": 13, "20 to 40": 36, "40 to 60": 10, "60 to 80": 12, "80 to 100": 7, "100 to 120": 6, "120 to 140": 7, "140 to 160": 4, "over 160": 5}, "percent_of_heat_by_branch": {"1": 22, "2": 26, "3": 11, "4": 2, "5": 4, "6": 5, "7 to 48": 31}, "modes_that_carry_the_most_heat": [{"branch": 3, "at": "q = (1/9, 0, 0)", "equivalent_wavevectors": 2, "frequency_cm-1": 32, "speed_km_per_s": 4.9, "lifetime_ps": 14, "percent_of_heat": 3.0}, {"branch": 2, "at": "q = (0, 1/3, 0)", "equivalent_wavevectors": 2, "frequency_cm-1": 18, "speed_km_per_s": 2.8, "lifetime_ps": 45, "percent_of_heat": 3.0}, {"branch": 1, "at": "q = (0, 0, 1/5)", "equivalent_wavevectors": 2, "frequency_cm-1": 13, "speed_km_per_s": 2.7, "lifetime_ps": 62, "percent_of_heat": 2.7}, {"branch": 2, "at": "q = (1/9, 1/3, 1/5)", "equivalent_wavevectors": 8, "frequency_cm-1": 30, "speed_km_per_s": 2.8, "lifetime_ps": 13, "percent_of_heat": 2.5}, {"branch": 3, "at": "q = (1/9, 0, 1/5)", "equivalent_wavevectors": 4, "frequency_cm-1": 38, "speed_km_per_s": 4.3, "lifetime_ps": 8.9, "percent_of_heat": 2.3}, {"branch": 2, "at": "q = (1/9, 0, 1/5)", "equivalent_wavevectors": 4, "frequency_cm-1": 23, "speed_km_per_s": 2.8, "lifetime_ps": 22, "percent_of_heat": 2.3}, {"branch": 2, "at": "q = (1/9, 0, 0)", "equivalent_wavevectors": 2, "frequency_cm-1": 18, "speed_km_per_s": 2.7, "lifetime_ps": 34, "percent_of_heat": 2.2}, {"branch": 1, "at": "q = (1/9, 1/3, 1/5)", "equivalent_wavevectors": 8, "frequency_cm-1": 27, "speed_km_per_s": 2.5, "lifetime_ps": 14, "percent_of_heat": 2.1}], "heat_capacity_weighted_anharmonic_linewidth_percent_of_frequency": 2.8, "cubic_forces_at_classical_thermal_displacements_percent_of_harmonic": 20, "four_phonon_percent_of_heat_carrying_phonons_scattering": 12, "tunnelling_percent_of_conductivity": 24}, "structure": {"cell": {"a": 5.77, "b": 17.351, "c": 13.749}, "sites": [["Y", "8a", 0, 0, 0], ["Y", "16b", 0.0115, 0.1674, 0.5075], ["Ge", "8a", 0, 0, 0.4439], ["Ge", "16b", -0.0021, 0.1627, 0.0865], ["Ge", "16b", 0.0573, 0.1846, 0.9057]], "relaxed_in": "r²SCAN", "starting_structure": "a calculated one from the Materials Project"}, "ground_state": {"method": "r²SCAN", "program": "dft", "energy_above_hull_meV_per_atom": 0, "magnetic_order": "none"}, "notes_on_the_results": {"notes": ["The conductivity would be 19% higher without four-phonon scattering, and 2% higher in the relaxation-time approximation.", "Our own correction for the longest sound waves, which phono3py's mesh samples poorly, gives 11% of the conductivity.", "A separate calculation of its harmonic spectrum, by frozen waves, found no imaginary mode at its own wavevectors.", "The remaining notes are on the crystal's structure and ground state.", "Learned potentials relaxed some other structures of this formula and put them higher, and DFT didn't calculate them, so one may still be lower."]}, "run_times": {"this_property": ["Drawing of randomly displaced supercells: 2 s on 4 vCPUs (Intel Xeon).", "r²SCAN single point, 90 runs: from 17 s (48 atoms, 16 k-points) to 2.3 min (80 atoms, 40 k-points) on 16 vCPUs (AMD EPYC), summing to 83 min.", "phono3py and FourPhonon, phonon Boltzmann transport with three-phonon scattering and randomly sampled four-phonon processes, after a fit of force constants to given forces (16 atoms, 540 three-phonon q-points): 6.1 min on 16 vCPUs (Intel Xeon).", "Together these used 24 vCPU-hours."]}}